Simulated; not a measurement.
{"formula": "Ba5In2Al2IrO13Cl", "space_group": "P6_3/mmc", "property": "surface energy and band edges", "of": {"face": "(1 1 -2 0)", "termination": "4 O, with Ba5In2Al2IrO5Cl at 1.39 Å beneath it as cut"}, "method": {"name": "r²SCAN on a slab", "program": "dft", "known_error": "Magnets with a gap are untested, and on ten faces of other crystals ionisation energies were on average 0.8 eV too low in r²SCAN and 0.4 eV off in HSE06, and up to 1.7 and 1.1 too low."}, "notes": ["The slab was started in the crystal's magnetic order, and no other was tried at the face.", "The moments are sizes, for each element's outermost atoms, however deep those lie. Each is within a sphere whose radius is about 0.4 of its atom's shortest bond, so a change in that bond at the face changes the value by that alone.", "The cut parts a slightly buckled plane of atoms, and a face that ends in the whole plane can have very different values.", "The cut breaks 23.4 Ba–O (2.78 to 3.39 Å), 3.1 In–O (2.07 Å) and 1.6 Ba–Cl (3.39 Å) bonds per nm², for the two new faces together.", "The slab's atoms weren't shaken in DFT, so any distortion that orders the orbitals at the face may have been missed. In our tests with a U on six faces whose ions have a choice of orbitals, shaking lowered two surface energies, by 12 and 23%.", "The slab is bare and stoichiometric. A learned potential (PET-OMat) chose its cut and starting positions, from which r²SCAN relaxed it, with its middle held. A reconstruction may have been missed.", "The remaining notes are on the crystal's structure and ground state.", "With spin–orbit coupling a gap in r²SCAN is usually too narrow, so it needn't be nearer the real one than the gap without.", "The magnetic orders were compared without spin–orbit coupling, which is strong on Ir, and can change which is lowest.", "r²SCAN can choose the wrong magnetic order, or give one to a crystal that really has none."], "caution": "Some of these results are doubtful; see the notes after them.", "values": {"surface_energy_J_per_m2": 0.92, "ionisation_energy_eV": 5.41, "electron_affinity_eV": 4.85, "gap_at_face_eV": 0.56, "tensile_surface_stress_averaged_over_directions_N_per_m": 0.7, "outer_atoms_move_out_from_slab_middle_A": {"O": {"least": -0.55, "greatest": -0.13}}, "moment_within_spheres_of_topmost_atoms_μB": {"Ir": 0.79}, "their_moment_within_spheres_in_the_crystal_μB": {"Ir": 0.83}}, "structure": {"cell": {"a": 5.874, "c": 25.231}, "sites": [["Ba", "2b", 0, 0, 0.25], ["Ba", "4f", "1/3", "2/3", 0.0399], ["Ba", "4f", "1/3", "2/3", 0.6307], ["In", "4e", 0, 0, 0.1122], ["Al", "4f", "1/3", "2/3", 0.1817], ["Ir", "2a", 0, 0, 0], ["O", "2c", "1/3", "2/3", 0.25], ["O", "12k", 0.1548, 0.3096, 0.5474], ["O", "12k", 0.1734, 0.3468, 0.1551], ["Cl", "2d", "1/3", "2/3", 0.75]], "relaxed_in": "r²SCAN", "starting_structure": "a measured one from the Crystallography Open Database", "slab": {"atoms": 288, "thickness_A": 17.6, "surface_cell": {"a": 10.17, "b": 25.23, "gamma": 90.0}}}, "ground_state": {"method": "r²SCAN", "program": "dft", "energy_above_hull_meV_per_atom": 0, "magnetic_order": "antiferromagnetic"}, "notes_on_the_results": {"notes": ["Relaxing moves Cl atoms by up to 1.4 Å, so the values are of a face that has rearranged, and may no longer end as it was cut.", "HSE06 wasn't run on this slab, and so gives no band edges, but it gives the crystal a gap of 1.73 eV.", "The values leave out spin–orbit coupling, which takes the crystal's gap from 0.56 to 0.32 eV, and can move both band edges.", "The remaining notes are on the crystal's structure and ground state.", "The ground state's band edges weren't searched for again with spin–orbit coupling, so its gap with that may be too wide.", "Without a U, the gap in r²SCAN of a compound with moments on an open d shell can be several times too narrow.", "By the formula's charges, its Ir has four 5d electrons, and in an octahedron spin–orbit coupling usually leaves such an ion with no moment (J = 0). So the real crystal may well have no moments on Ir, and no order of them. In our tests K₂OsBr₆ and Ba₂YIrO₆ kept their moments even with the coupling, though both are really non-magnetic (Warzanowski et al., doi:10.1103/PhysRevB.108.125120, 2023; and Hammerath et al., arXiv:1707.06027, 2017)."]}, "run_times": {"this_property": ["The learned potential PET-OMat, first guess at the structure, which DFT may not use (96 atoms): 11 s on 4 vCPUs (Intel Xeon).", "The learned potential PET-OMat, screening and relaxations of candidate slabs, 5 runs: from 20 s (at most 96 atoms) to 28 min (at most 200 atoms, 4 faces) on 16 vCPUs, summing to 52 min.", "r²SCAN relaxation in a fixed cell, 3 runs (spin-polarised, cell with vacuum): from 8.2 min (192 atoms, 3 k-points, 6 steps) to 12 min (192 atoms, 4 k-points, 11 steps) on 16 vCPUs, summing to 30 min.", "r²SCAN relaxation in a fixed cell, 3 runs (spin-polarised, cell with vacuum): from 9.3 min (288 atoms, 3 k-points, 8 steps) to 24 min (288 atoms, 4 k-points, 11 steps) on 32 vCPUs, summing to 46 min.", "r²SCAN single point, 11 runs (spin-polarised): from 74 s (96 atoms, 6 k-points, cell with vacuum) to 27 min (192 atoms, 10 k-points, cell with vacuum) on 16 vCPUs, summing to 89 min.", "r²SCAN single point, 2 runs (spin-polarised, cell with vacuum): 20 min (288 atoms, 10 k-points) and 61 min (192 atoms, 60 k-points) on 32 vCPUs (Intel Xeon).", "r²SCAN single point with band energies, 4 runs (spin-polarised): from 31 s (96 atoms, 6 k-points, bands at 1 k-point) to 32 min (288 atoms, 6 k-points, bands at 9 k-points, cell with vacuum) on 16 vCPUs, summing to 48 min.", "r²SCAN single point with band energies (288 atoms, 10 k-points, bands at 14 k-points, spin-polarised, cell with vacuum): 39 min on 32 vCPUs (Intel Xeon).", "HSE06 single point with band energies (96 atoms, 6 k-points, bands at 3 k-points, spin-polarised): 4.3 min on 32 vCPUs (AMD EPYC).", "HSE06 single point (96 atoms, 6 k-points, spin-polarised, cell with vacuum): 16 min on 16 vCPUs (Intel Xeon).", "Together these used 154 vCPU-hours.", "These runs were for 4 cuts of its faces together."]}}